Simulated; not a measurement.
{"formula": "Na3NdSc2Te6", "space_group": "C2/m", "property": "point defect", "of": {"defect": "Mg on Nd's site"}, "method": {"name": "r²SCAN+rVV10 supercell at one k-point, searched from several starting structures in PBEsol, corrected for its size, and set against HSE06's band edges", "program": "VASP 6.6.1, with our DFT code for the band edges and the permittivity, and pydefect 0.10.1 for the correction", "known_error": "Twenty-four acceptors' levels were 0.26 eV from measured ones on average, and mostly too deep; formation energies were 0.5 eV off for Schottky and Frenkel pairs, nearly all in halides, and a like calculation of neutral oxygen vacancies was 0.8 eV off."}, "notes": ["Charges from +1 to −1 were calculated, in a supercell of 48 atoms whose images lie 11.7 Å apart. There, at one mean-value k-point, away from Γ, VASP relaxed nine defect structures with PBEsol, and then, with r²SCAN+rVV10, the best at each charge that the defect held. A relaxation stops, often at its first step in the second functional, once it is predicted to gain under 4 meV more in the first or 8 meV in the second, and that gain is counted. One that runs out of steps may have up to 50 meV left. The size correction (after Kumagai and Oba) uses a static permittivity of 10.4 to 19.8 by axis.", "Only the nearest neighbours are listed, so longer bonds may be left out.", "The remaining notes are on the crystal's structure and ground state.", "Nd is calculated as trivalent, with its 4f electrons held in the core, so their moment and levels are left out. Its PAW file is pslibrary's, regenerated with an added f projector that was set by agreement with VASP.", "Without spin–orbit coupling, a narrow gap in r²SCAN+rVV10 of a compound of Sb, Te, Hg or Tl can be too wide as well as too narrow.", "With spin–orbit coupling a gap in r²SCAN+rVV10 is usually too narrow, so it needn't be nearer the real one than the gap without.", "The ground state's values with spin–orbit coupling are our DFT code's without it, plus the changes that VASP finds in r²SCAN, since our DFT code can't add it with our PAW files that hold 4f electrons in the core."], "caution": "The crystal's structure or ground state is in some doubt; see the notes after the results.", "structure": {"cell": {"a": 7.481, "b": 12.965, "c": 7.824, "beta": 108.7}, "sites": [["Na", "2a", 0, 0, 0], ["Na", "4g", 0, 0.3402, 0], ["Nd", "2d", 0, 0.5, 0.5], ["Sc", "4h", 0, 0.1679, 0.5], ["Te", "4i", 0.2237, 0, 0.7283], ["Te", "8j", 0.2468, 0.1761, 0.2702]], "relaxed_in": "r²SCAN+rVV10", "starting_structure": "a calculated one from the Alexandria database"}, "values": {"host_band_gap_eV": 1.52, "stable_charges": [0, -1], "transition_levels": [{"charges": "0/-1", "above_valence_band_eV": 0.02, "below_conduction_band_eV": 1.49, "kind": "shallow acceptor"}], "formation_energy_with_fermi_level_at_valence_band_top_eV": {"+1": 0.87, "0": 0.57, "-1": 0.59}, "formation_energy_with_fermi_level_in_mid_gap_eV": -0.16, "growth_for_these_energies": {"favours_the_defect": "most", "chemical_potentials_from_elements_at_0_K_eV": {"Mg": -2.0, "Nd": -4.5}, "in_equilibrium_with": ["the phases into which the crystal would decompose, in its place", "solid NaNdTe₂ (structure by analogy)", "solid MgTe₂ from the Materials Project", "solid NaTe₃ from the Materials Project", "solid Na₂Mg₂Te₃ (structure by analogy)"]}}, "ground_state": {"method": "r²SCAN+rVV10", "program": "our DFT code", "energy_above_hull_meV_per_atom": 12, "magnetic_order_without_4f_moments": "none"}, "notes_on_the_results": {"notes": ["Aligned by the mean electrostatic potential, HSE06's valence-band top lies 0.20 eV below r²SCAN+rVV10's, and its conduction-band bottom 0.22 eV above r²SCAN+rVV10's, whose gap is 1.10 eV with the supercell's settings. These values leave out spin–orbit coupling, which narrows the ground state's gap by 0.28 eV. The 4f electrons of Nd are held in the core, so any band edge, level or trapping that they would bring is left out. Unless it is said below, a deep level stays put while those edges move, so its depth changes by that edge's shift.", "The level (0/−1) is shallow: no deeper state of its hole was found by a search that began in PBEsol, and a hydrogen-like model with a calculated band mass of 0.44 free-electron masses binds it by roughly 0.024 eV. No positive state was found to be stable in the gap (though the crossing (+1/−1) lies only 0.14 eV inside the valence band).", "At a charge of −1, it has 6 Te at 3.02 Å, where Nd had 6 Te at 3.14 Å.", "At a charge of +1 it or the atoms near it can rearrange, but the best such structure that was found misses being stable by 0.30 eV where it comes nearest: it has 6 Te at 2.79 to 3.07 Å, where Nd had 6 Te at 3.14 Å, and lies 0.5 Å off the site, and 2 Te atoms have moved 0.7 Å towards the defect's site, and two Te have formed a bond of 2.94 Å.", "These energies put the crystal 12 meV per atom above its competing phases of other formulas, which is within the functional's error, so it is taken as level with them, which narrows the chemical potentials' range or fixes them.", "With the Fermi level less than 0.92 eV below the conduction-band bottom its energy is below zero, so it would form until it had pushed the Fermi level back.", "The remaining notes are on the crystal's structure and ground state.", "The ground state's band edges weren't searched for again with spin–orbit coupling, so its gap with that may be too wide."]}, "run_times": {"this_property": ["Our DFT code, r²SCAN single point, 2 runs (12 atoms): 13 s (3×3×3 k-mesh) and 31 s (108 k-points) on 4 vCPUs (Intel Xeon).", "Our DFT code, r²SCAN single point with band energies (12 atoms, 3×3×3 k-mesh, bands at 69 k-points): 12 s on 16 vCPUs (Intel Xeon).", "Our DFT code, r²SCAN single point with band energies, 3 runs (12 atoms): from 18 s (3×3×3 k-mesh, bands at 15 k-points) to 25 s (3×3×3 k-mesh, bands at 32 k-points) on 4 vCPUs (Intel Xeon), summing to 62 s.", "Our DFT code, HSE06 single point with band energies (12 atoms, 45 k-points, bands at 4 k-points): 3.9 min on 16 vCPUs (Intel Xeon).", "Our DFT code, r²SCAN DFPT Γ-point phonons, permittivity and Born charges with their ground state (12 atoms, 45 k-points, 96-point k-mesh for the field's response in a reduced basis): 13 min on 16 vCPUs (AMD EPYC).", "Our DFT code, r²SCAN DFPT permittivity and Born charges with their ground state (12 atoms, 180 k-points, 640-point k-mesh for the field's response in a reduced basis): 23 min on 16 vCPUs (Intel Xeon).", "pydefect, finite-size charge corrections, 11 runs: 2 to 6 s each on 4 vCPUs, summing to 32 s.", "Its runs, timed or not, include those on the perfect crystal, and any on an element, but not those behind its hull of competing phases."]}}